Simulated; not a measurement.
{"formula": "CsCoScCl6", "space_group": "C2", "property": "orbital make-up of the electronic states", "method": {"name": "r²SCAN+U+rVV10 (U = 2.3 eV on Co), with Löwdin's projections of the states", "program": "our DFT code", "known_error": "In our tests on eleven compounds of Cr to Ni, VASP's U, which acts on other orbitals than our DFT code's, gave the d states 1 to 9 points more of the valence edge, in one made the lowest empty state another band's, and moved the d states' centre up by up to 0.4 eV and the anion's p down by up to 0.6 in the five where those were compared, while another choice of orbitals often changes a share by 10 to 60% of itself."}, "notes": ["Our DFT code projects the states on free atoms' orbitals, made orthogonal by Löwdin's method, and our own script averages over energy, so counts and shares are approximate.", "A shell's centre is the mean energy of the middle 80% of its filled states, over all its element's atoms, and its marks are the means around their 10% and 90% points. Its count includes its share of the bonds, so a formally empty shell has one too.", "Energies are from the valence-band top, and states are counted down to −12 eV, or −17 for Cs 5p, Sc 3d and Cl 3p. A shell may have gaps between its marks, so its centre is a mean and needn't be a level. Weight in a distant band can pull a mark far out, and the centre too.", "The U lowers the filled states of the shell that it acts on and raises the empty ones, so these figures depend on its size.", "The shares of the highest filled and the lowest empty state are means over any states that are degenerate with them. Those within 0.3 eV can differ, since a flatter band nearby can outweigh that state.", "The rest of the states lies in shells that aren't named, such as most elements' outer s, or in no orbital, as between the atoms. Most metals' empty p shells aren't projected on, so their neighbours' counts and shares take in part of that weight.", "The empty d shell of Cs isn't projected on, so the other atoms' shares take in part of that weight.", "The d shell of Sc is wide enough to take in part of the neighbours' states, so its weight in the filled states can be too high.", "These states are calculated without spin–orbit coupling, which would split Cs 5p.", "The remaining notes are on the crystal's structure and ground state.", "The crystal's structure is within 0.1 Å of space group P312.", "In our tests on five chlorides and bromides, the gap in r²SCAN with a U was up to 1.5 eV too narrow.", "r²SCAN+U+rVV10 can choose the wrong magnetic order, or give one to a crystal that really has none.", "With a U, an order of the d orbitals can distort a crystal far more than it really does."], "caution": "The crystal's structure or ground state is in some doubt; see the notes after the results.", "structure": {"cell": {"a": 6.375, "b": 11.08, "c": 7.79, "beta": 90.03}, "sites": [["Cs", "2a", 0, 0, 0], ["Co", "2b", 0, 0.6668, 0.5], ["Sc", "2b", 0, 0.334, 0.5], ["Cl", "4c", 0.1259, 0.5024, 0.6845], ["Cl", "4c", 0.1795, 0.8156, 0.6806], ["Cl", "4c", 0.1864, 0.1835, 0.682]], "relaxed_in": "r²SCAN+U+rVV10 (U = 2.3 eV on Co)", "starting_structure": "a calculated one from the Alexandria database"}, "values": {"filled_shells": {"Cs 5p": {"electrons_per_atom": 6.0, "centre_eV": -6.23, "lower_mark_eV": -6.3, "upper_mark_eV": -5.9}, "Co 3d": {"electrons_per_atom": 7.2, "centre_eV": -2.67, "lower_mark_eV": -4.4, "upper_mark_eV": -0.2}, "Sc 3d": {"electrons_per_atom": 1.5, "centre_eV": null, "lower_mark_eV": null, "upper_mark_eV": -1.1}, "Cl 3p": {"electrons_per_atom": 5.6, "centre_eV": -1.68, "lower_mark_eV": -3.2, "upper_mark_eV": -0.5}}, "shares_within_0.3_eV_of_the_valence_band_top_percent": {"Cl 3p": 71, "Co 3d": 28, "the rest": 1}, "shares_within_0.3_eV_of_the_conduction_band_bottom_percent": {"Co 3d": 91, "Sc 3d": 4, "Cl 3p": 3, "the rest": 2}, "shares_of_the_highest_filled_state_percent": {"Cl 3p": 83, "Co 3d": 16, "the rest": 1}, "shares_of_the_lowest_empty_state_percent": {"Co 3d": 88, "Sc 3d": 7, "Cl 3p": 3, "the rest": 3}, "other_spins_edge_below_the_valence_band_top_eV": 0.07, "other_spins_edge_above_the_conduction_band_bottom_eV": 0.62, "top_and_bottom_have_opposite_spins": true}, "ground_state": {"method": "r²SCAN+U+rVV10", "program": "our DFT code", "energy_above_hull_meV_per_atom": 45, "magnetic_order": "ferromagnetic", "kind_of_order_is_decided_in_this_method": false}, "notes_on_the_results": {"notes": ["Part of Sc 3d lies far down, among the s bands, which pull its lower mark down to −11.3 eV, and can pull its centre too, which comes out at −2.81 eV, so neither is given as a value.", "The highest energy at which Cs 5p holds most of the states is −6.13 eV, and the next band begins 1.65 eV above that.", "The remaining notes are on the crystal's structure and ground state.", "The crystal's relaxation began in space group P312 with 9 atoms in the primitive cell, and didn't keep that symmetry.", "The magnetic order is undecided, since the lowest states are too close to rank with confidence.", "The electrons with a U may settle in several states, and this is the lowest that a search found in this cell."]}, "run_times": {"this_property": ["Our DFT code, r²SCAN+U+rVV10 single point with density of states (9 atoms, 100 k-points, 700-point k-mesh for the density of states, spin-polarised): 80 s on 16 vCPUs (Intel Xeon)."]}}